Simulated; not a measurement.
{"formula": "La4Bi2Sb", "space_group": "I-42d", "property": "magnetic moments under pressure", "method": {"name": "r²SCAN+rVV10, from cells of slightly less and more volume with the shape and atoms relaxed, at 0 K", "program": "dft", "known_error": "In our tests of r²SCAN on three strongly magnetic metals, the net moment's fall with pressure was within 12% of the measured one in two of them, but three times too small in YFe₂, and in 29 crystals whose d ln m/d ln V was 1 or more, another meta-GGA found no magnetic order in half, and typically differed by a factor of two in the rest."}, "notes": ["The values leave out spin–orbit coupling."], "caution": "Some of these results are doubtful; see the notes after them.", "values": {"log_moment_slope_with_log_volume": null, "hydrostatic_bulk_modulus_GPa": 50.3}, "structure": {"cell": {"a": 9.79, "c": 9.819}, "sites": [["La", "16e", 0.0704, 0.183, 0.3009], ["Bi", "8d", 0.3787, 0.25, 0.125], ["Sb", "4a", 0, 0, 0]], "relaxed_in": "r²SCAN+rVV10", "starting_structure": "a calculated one from the Alexandria database"}, "ground_state": {"method": "r²SCAN+rVV10", "program": "dft", "energy_above_hull_meV_per_atom": 17, "magnetic_order": "ferromagnetic"}, "notes_on_the_results": {"notes": ["With 2% less and more volume (steps of 0.02 in ln V), and the shape and atoms relaxed, in the same magnetic order, the pressure changes by +1.02 and −1.00 GPa, which is a bulk modulus of 50.3 GPa. Each 1% of volume changes a by 0.34% and c by 0.32%.", "The integral of the spin density's size, which is 0.33 μB per atom, changes by −20.67% when squeezed and by +11.36% when stretched. Those make no single slope, as where the spin state changes. The squeezed side alone gives a d ln m/d ln V of 10.33 and the stretched side 5.68, and neither counts as a result.", "The remaining notes are on the crystal's structure and ground state.", "DFT often gives a metal weak moments that the real one lacks, so this one's may not be real."]}, "run_times": {"this_property": ["r²SCAN+rVV10 relaxation in a fixed cell, 5 runs (14 atoms, 192 k-points, spin-polarised): from 56 s (1 step) to 2.0 min (4 steps) on 16 vCPUs (AMD EPYC), summing to 8.3 min."]}}